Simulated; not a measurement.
{"formula": "SnBi2Te", "space_group": "P4/nmm", "property": "Mössbauer parameters", "of": {"nucleus": "119Sn"}, "method": {"name": "r²SCAN+rVV10", "program": "dft", "known_error": "In our tests its isomer shifts missed 27 measured ones by 0.12 mm/s on average, and its splittings were typically a quarter off, and too large for tin(II)."}, "notes": ["The parameters are for atoms at rest. Velocities are for the γ ray of 23.87 keV. The splitting has the sign of eQVzz, for the excited level's tabulated quadrupole moment Q of −132 mb (Stone, IAEA, INDC(NDS)-0833, 2021).", "The isomer shift is against CaSnO₃ or SnO₂, from the density at the nucleus by a straight line that is fitted to the measured shifts of 27 sites. How well it ranks similar crystals hasn't been tested.", "Spin–orbit coupling is left out, which can move the gradients at and beside Sn, Bi and Te. In our tests it moved some heavy elements' by next to nothing, and Bi's in Bi₂Se₃ by over half."], "caution": "The crystal's structure or ground state is in some doubt; see the notes after the results.", "values": {"sites": {"Sn": {"isomer_shift_mm_per_s": 3.39, "quadrupole_splitting_mm_per_s": 0.5, "Vzz_1e21_V_per_m2": -5.99, "asymmetry": 0.01, "Vzz_axis": "along c (along its bonds to Bi and Te)"}}}, "structure": {"origin_choice": 2, "cell": {"a": 4.52, "c": 12.996}, "sites": [["Sn", "2c", 0.25, 0.25, 0.1108], ["Bi", "2c", 0.25, 0.25, 0.3669], ["Bi", "2c", 0.25, 0.25, 0.6044], ["Te", "2c", 0.25, 0.25, 0.8797]], "relaxed_in": "r²SCAN+rVV10", "starting_structure": "a calculated one from the Alexandria database"}, "ground_state": {"method": "r²SCAN+rVV10", "program": "dft", "energy_above_hull_meV_per_atom": 44, "magnetic_order": "none"}, "notes_on_the_results": {"notes": ["By Löwdin's projections, Sn's valence shell holds 1.85 s and 2.00 p electrons, of which the p orbital along the axis of Vzz holds 0.69 electrons, and the two across it 0.65 each on average. These counts move charge from anions to cations, so they compare only between sites with like neighbours, and to about 0.03 electron. In our tests an imbalance of under 0.2 electron followed the gradient poorly. In a few test crystals an s electron was worth about +3.6 mm/s of shift, and a p electron −0.4.", "The remaining notes are on the crystal's structure and ground state.", "The crystal's relaxation began in space group P2_1/m with 8 atoms in the primitive cell, and ended within 0.03 Å of the higher symmetry of space group P4/nmm.", "The ground state's bands, in r²SCAN+rVV10, touch or overlap only slightly, and that functional can close a real gap.", "Spin–orbit coupling takes the ground state's density of states at the Fermi level from 0.14 to 0.20 per eV per atom."]}, "run_times": {"this_property": ["r²SCAN+rVV10 single point with electric field gradients, 2 runs (8 atoms): 18 s (672 k-points) and 38 s (1,540 k-points) on 16 vCPUs (AMD EPYC).", "r²SCAN+rVV10 single point (8 atoms, 324 k-points): 17 s on 16 vCPUs (AMD EPYC).", "Together these used 19 vCPU-minutes."]}}